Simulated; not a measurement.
{"formula": "Zr3Ti2Ga3", "space_group": "P6_3/mcm", "property": "dilute substitutional solute", "of": {"solute": "Ni"}, "method": {"name": "r²SCAN supercell, relaxed in a fixed cell and corrected for its strain", "program": "dft", "known_error": "In pure non-magnetic metals, plain r²SCAN missed 22 measured heats of solution by 0.13 eV on average and up to 0.5, 32 changes of volume by 0.6 Å³ and up to 3.8, with transition metals' the worst, and 18 bindings with a vacancy by 0.07 eV and up to 0.2, and all three heats at saturation were 0.3 to 0.7 eV too high; no compound was checked; no magnet was checked in this functional."}, "notes": ["One atom of Ni took the place of one of Ga or Ti or Zr in a ferromagnetic supercell of 48 atoms that repeats every 9.6 Å, and the atoms were relaxed in the fixed cell. Each of three unlike sites was calculated.", "The remaining notes are on the crystal's structure and ground state.", "r²SCAN can give a metal moments that are too large, or that the real one lacks, and can choose the wrong order."], "caution": "The crystal's structure or ground state is in some doubt; see the notes after the results.", "structure": {"cell": {"a": 7.928, "c": 5.491}, "sites": [["Zr", "6g", 0.2443, 0, 0.25], ["Ti", "4d", "1/3", "2/3", 0], ["Ga", "6g", 0.5999, 0, 0.25]], "relaxed_in": "r²SCAN", "starting_structure": "a measured one from the Crystallography Open Database"}, "values": {"replaces": "Ga", "heat_of_solution_from_its_element_eV": -0.16, "chemical_potential_of_the_replaced_atom_for_that_heat_from_its_element_eV": -1.44, "heat_of_solution_at_saturation_eV": 0.67, "change_of_volume_Å3_per_solute_atom": -4.5, "solute_moment_μB": 0.3}, "ground_state": {"method": "r²SCAN", "program": "dft", "energy_above_hull_meV_per_atom": 0, "magnetic_order": "ferromagnetic", "kind_of_order_is_decided_in_this_method": false}, "notes_on_the_results": {"notes": ["Its heat of solution on Ga is −0.16 eV, counted from ferromagnetic fcc Ni (space group Fm-3m), so dissolving it gives off heat. That is for the growth of the host that favours the solute most, with a chemical potential, counted from the element at 0 K, of −1.44 eV for Ga, in equilibrium with solid ZrTiGa from Alexandria and solid Zr₂Ga from the Materials Project. The heat would be 0.69 eV on Ti and 1.22 eV on Zr, in the growth that favours each. So those differences needn't be site preferences. The Ni prefers the site of Ga to that of Ti by 0.95 eV where the host is grown poorest in Ga, and the site of Ga to that of Ti by 0.46 eV where it is poorest in Ti or Zr. At saturation the heat on Ga is 0.67 eV, with chemical potentials, counted from the elements at 0 K, of −0.71 eV for Ni and −1.31 eV for Ga, in equilibrium with solid ZrTiGa from Alexandria and solid ZrNi from the Materials Project. That heat depends on how stable solid ZrTiGa really is, for which only a predicted structure was used. The higher the heat at saturation, the less dissolves.", "With the Ni on Ga, relaxing moves the nearest atoms: 5 Zr by 0.07 Å inwards on average; 4 Ti by 0.02 Å inwards; 2 Ga by 0.03 Å inwards. The Ni stays on the site, and as nearest neighbours has 5 Zr at 2.68 to 2.95 Å, 4 Ti at 2.76 Å and 2 Ga at 3.14 Å. By the cell's stress and the host's bulk modulus, each atom of Ni would shrink the crystal by 4.5 Å³, or 24% of a mean atom's volume. The Ni has a moment of 0.30 μB, along the host's. It changes the crystal's net moment by +2.11 μB.", "On Ti the Ni would change the volume by −8.2 Å³, has a moment of 0.31 μB along the host's, and has 2 Ti at 2.71 Å and 6 Ga at 2.74 Å. On Zr it would change the volume by −12.2 Å³, has a moment of 0.12 μB along the host's, and has 5 Ga at 2.50 to 2.93 Å.", "No site between the atoms was calculated. Each cell was relaxed again after the Ni had been pushed 0.3 Å off its place, so that no symmetry could hold it. That gained no more than 0.02 eV. A lower form may still have been missed. Zero-point motion and the entropy of vibrations are left out.", "The remaining notes are on the crystal's structure and ground state.", "The magnetic order is undecided, since the lowest states are too close to rank with confidence."]}, "run_times": {"this_property": ["Choice of a supercell: 2 s on 16 vCPUs (AMD EPYC).", "r²SCAN single point, 12 runs (spin-polarised): from 27 s (16 atoms, 588 k-points) to 6.9 min (48 atoms, 196 k-points) on 16 vCPUs (AMD EPYC), summing to 26 min.", "r²SCAN relaxation in a fixed cell, 9 runs (48 atoms, 3×3×3 k-mesh, spin-polarised): from 61 s (4 steps) to 4.3 min (8 steps) on 16 vCPUs (AMD EPYC), summing to 22 min.", "Together these used 13 vCPU-hours.", "Its runs, timed or not, include those on the perfect crystal, but not any shared ones behind its elements' energies and its competing phases."]}}